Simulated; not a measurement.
{"material": "amorphous SiO₂/largely crystalline HfO₂ with an oxide layer of 75% Sn and 25% Lu", "family": "dipole layers between amorphous silica and largely crystalline hafnia", "design": {"dopant": "Lu", "codopant": "Sn", "share": 75}, "added_cations_1e14_per_cm2": {"Lu": 1.81, "Sn": 5.44}, "method": "Learned potentials made this structure. NEP89 quenched the two films, and PET-MAD relaxed them, and then, with every mass set to 25 u, melted the middle of the stack at 5000 K, held it at 3200 K for 4.5 ps, cooled it to 1400 K in 9 ps and then to 100 K, and relaxed it. r²SCAN at 500 eV (PAW, Γ point, dipole correction) then relaxed it for up to 12 steps, towards 0.12 eV/Å. Atoms tagged 0 stayed where the potentials put them, and those tagged 2 moved as one body. The undoped stacks' and crystalline oxides' values were calculated beforehand in the DFT code, with the same PAW files. A threshold shift is the vacuum step of a blank, which is the same stack with a layer of HfO₂, less this stack's.", "check_against_measurements": "This method missed its check: for six elements, differences between mean shifts were 0.32 V off, where 0.25 was allowed and predicting no change gives 0.44. That supports a large change's direction, and not its size. The other quantities are unchecked. No measured shift was compared for Lu. No measured shift was compared for Sn.", "limits": "There is no silicon channel, gate metal or fixed charge, and the layer was put at the interface by hand. The potentials have no explicit long-range electrostatics. PET-MAD's energies favour large dipoles more than r²SCAN's do, so it probably exaggerates differences between layers. The slab's free faces can set its gap. The melt's height is fixed by an assumed volume for each oxide, which the added thickness mostly repeats.", "note": "This is one small glass. Its step scatters from glass to glass by 0.6 to 1.2 V, depending on the layer, so only the mean of many is a prediction. A state's shares are as the DFT code divides it among the atoms, and another division would give other shares.", "zero_of_the_shifts": "The blank only adds HfO₂ to HfO₂, which should shift nothing, yet its vacuum step lies 0.26 ± 0.05 V from that of the stack with no layer, for an unknown cause. So the zero of these shifts is unsure by about that much, and those from the blank were mostly more negative than the measured ones. This layer's mean shift is negative from the blank and positive from the stack with no layer, so the calculation doesn't show which way it moves a threshold.", "threshold_shift_of_all_cells_V": {"mean": -0.09, "standard_error": 0.071, "cells": 122, "mean_from_the_stack_with_no_layer": 0.162}, "r2SCAN": {"vacuum_step_hafnia_less_silica_eV": -1.883, "slab_gap_eV": 3.217, "highest_filled_state_shares": {"O": 0.95, "Si": 0.01, "Hf": 0.03, "Lu": 0.01, "Sn": 0.01}, "lowest_empty_state_shares": {"O": 0.58, "Si": 0.04, "Hf": 0.03, "Lu": 0.01, "Sn": 0.33}, "threshold_shift_V": 0.022, "largest_force_left_eV_per_angstrom": 0.185, "dopants": {"Lu": {"effective_coordination_number": 5.1, "oxygen_bond_angstrom": 2.203, "share_of_its_oxygens_on_Si": 0.3, "share_of_its_oxygens_on_Hf": 0.6}, "Sn": {"effective_coordination_number": 4.8, "oxygen_bond_angstrom": 2.021, "share_of_its_oxygens_on_Si": 0.29, "share_of_its_oxygens_on_Hf": 0.67}}, "Si_O_Si_bridges": 43, "oxygens_on_one_Si": 10, "O_O_bonds": 0}, "structure_from_the_learned_potentials": {"cell_angstrom": [10.5, 10.5, 29.0], "elements": "O O O O Si O Si O O O O O Si O O Si Si Si O Si Si O O O Si O Si O O Si O O O Si O O O O O Si Si O O Si O O O O O Si Si O O O O O O Si Si O Si O O O Si Si O O Si O O Si O Hf Hf O O O O O O O O O O O O Hf O O Hf Hf O O O Hf Hf O O Hf O Hf Hf O Hf Hf Hf Hf O O Hf O Hf O O O O O O O O O O Hf O O O O Hf Hf Hf Hf O O O O Hf O Hf O O Hf O O O O Lu Sn Sn O O O O O O Sn O O O O Lu Sn Sn Sn O O O", "tags": "01001111001000010100011011110001001000001110110010001011111100011010110121211222221112211222122211121112112111222212111121112122211212222221211111111111111111111111111", "positions_angstrom": [[7.958, 3.794, 7.518], [6.071, 8.463, 9.943], [5.118, 6.359, 5.218], [9.864, 5.05, 5.967], [2.912, 9.718, 9.402], [0.911, 2.903, 9.742], [4.227, 4.54, 9.996], [7.208, 7.777, 12.315], [9.252, 0.925, 7.669], [0.346, 1.408, 5.536], [6.191, 10.173, 11.876], [6.62, 9.999, 7.532], [1.799, 3.466, 8.48], [5.679, 4.941, 7.307], [5.818, 0.955, 5.359], [2.387, 7.12, 10.517], [1.825, 1.175, 6.214], [5.99, 8.561, 11.589], [1.164, 7.209, 6.425], [4.845, 2.131, 5.91], [5.746, 4.946, 5.674], [5.79, 4.05, 9.539], [7.822, 1.786, 12.296], [1.703, 10.051, 6.22], [1.031, 1.407, 10.4], [4.731, 7.874, 12.316], [8.771, 8.14, 12.068], [8.718, 4.13, 13.347], [5.318, 7.782, 7.548], [0.31, 5.913, 6.999], [3.46, 8.271, 5.873], [2.358, 0.643, 9.863], [8.858, 8.914, 8.698], [5.643, 9.071, 8.481], [3.519, 6.082, 9.884], [2.117, 8.838, 8.298], [7.311, 4.863, 5.209], [4.976, 3.59, 5.158], [1.847, 2.175, 7.502], [2.095, 8.552, 6.7], [9.832, 7.575, 9.297], [2.89, 2.377, 13.99], [7.772, 0.596, 9.903], [9.296, 1.217, 6.04], [8.784, 9.787, 11.901], [3.301, 3.707, 8.968], [4.357, 10.012, 8.799], [9.771, 6.56, 8.024], [9.062, 7.329, 10.679], [6.4, 3.652, 7.991], [5.002, 7.804, 5.948], [8.697, 2.614, 5.464], [0.904, 7.232, 9.824], [8.28, 0.032, 5.49], [9.567, 3.776, 16.387], [10.344, 0.408, 9.926], [3.925, 4.108, 11.53], [9.032, 0.046, 9.013], [7.632, 0.383, 11.528], [2.293, 6.798, 12.112], [6.719, 10.214, 5.895], [3.318, 1.574, 5.636], [5.481, 2.404, 7.42], [7.55, 2.292, 14.893], [1.466, 1.508, 13.599], [8.514, 4.124, 6.022], [2.962, 8.652, 10.593], [6.064, 8.851, 5.27], [7.565, 2.957, 13.417], [2.093, 9.42, 18.076], [1.253, 4.799, 7.731], [3.452, 7.337, 13.144], [6.203, 2.417, 22.019], [8.81, 9.543, 19.793], [7.668, 2.415, 23.411], [7.574, 8.531, 18.628], [9.964, 4.053, 19.912], [0.95, 5.917, 22.022], [0.95, 9.422, 22.018], [0.953, 2.42, 22.028], [8.926, 9.43, 21.821], [3.714, 7.671, 23.777], [7.457, 0.605, 19.712], [1.564, 0.021, 14.162], [1.546, 2.558, 18.633], [6.52, 4.163, 23.841], [3.677, 9.432, 21.822], [0.931, 0.619, 18.449], [4.799, 4.198, 20.191], [3.712, 4.169, 23.788], [5.09, 7.666, 22.312], [7.673, 5.914, 23.41], [2.922, 8.404, 14.202], [1.275, 7.67, 23.83], [8.928, 2.418, 21.829], [5.084, 0.668, 22.311], [5.984, 4.248, 18.624], [4.856, 7.654, 20.063], [6.609, 7.917, 16.249], [10.334, 0.67, 22.313], [4.796, 0.678, 19.949], [3.27, 5.924, 19.687], [3.447, 9.369, 19.669], [6.526, 7.665, 23.837], [2.66, 5.638, 15.935], [5.792, 0.865, 18.084], [7.673, 9.419, 23.407], [3.179, 2.536, 19.824], [10.051, 0.747, 20.21], [2.29, 4.304, 20.179], [2.422, 5.917, 23.407], [6.2, 9.417, 22.022], [2.421, 2.419, 23.416], [8.96, 4.169, 23.784], [3.798, 5.96, 14.027], [1.269, 0.667, 23.84], [9.469, 10.254, 15.472], [6.132, 3.625, 13.17], [2.292, 0.595, 19.968], [7.473, 4.07, 20.034], [8.96, 0.667, 23.786], [9.974, 5.961, 18.183], [4.215, 4.069, 15.524], [8.753, 5.795, 19.719], [6.517, 0.668, 23.836], [1.039, 5.687, 14.718], [3.711, 0.67, 23.784], [1.272, 4.171, 23.842], [10.338, 7.67, 22.309], [8.512, 2.313, 19.686], [0.797, 7.637, 17.979], [10.336, 4.167, 22.316], [2.198, 7.626, 19.75], [8.927, 5.92, 21.825], [8.965, 7.671, 23.778], [3.68, 5.915, 21.825], [2.422, 9.422, 23.406], [3.678, 2.422, 21.83], [5.085, 4.164, 22.316], [1.904, 5.695, 17.956], [6.201, 5.913, 22.025], [0.449, 4.118, 17.964], [10.079, 9.5, 18.241], [2.099, 7.615, 16.376], [1.799, 3.813, 16.351], [9.806, 7.785, 13.207], [3.21, 9.657, 16.126], [8.835, 1.57, 16.142], [10.238, 4.237, 14.578], [6.979, 2.579, 18.07], [0.24, 2.322, 14.339], [7.092, 5.96, 18.519], [9.677, 1.879, 17.965], [4.341, 2.714, 18.097], [1.179, 1.591, 11.997], [8.307, 8.925, 16.569], [4.711, 9.303, 17.96], [7.418, 0.249, 16.978], [9.754, 7.64, 20.194], [1.975, 0.931, 16.65], [0.577, 8.597, 14.574], [5.868, 7.56, 18.104], [3.29, 2.395, 16.223], [4.261, 3.993, 13.46], [4.554, 5.899, 17.954], [9.984, 7.827, 16.326], [4.628, 0.854, 16.309]]}, "structure_after_r2SCAN": {"cell_angstrom": [10.5, 10.5, 29.0], "elements": "O O O O Si O Si O O O O O Si O O Si Si Si O Si Si O O O Si O Si O O Si O O O Si O O O O O Si Si O O Si O O O O O Si Si O O O O O O Si Si O Si O O O Si Si O O Si O O Si O Hf Hf O O O O O O O O O O O O Hf O O Hf Hf O O O Hf Hf O O Hf O Hf Hf O Hf Hf Hf Hf O O Hf O Hf O O O O O O O O O O Hf O O O O Hf Hf Hf Hf O O O O Hf O Hf O O Hf O O O O Lu Sn Sn O O O O O O Sn O O O O Lu Sn Sn Sn O O O", "tags": "01001111001000010100011011110001001000001110110010001011111100011010110121211222221112211222122211121112112111222212111121112122211212222221211111111111111111111111111", "positions_angstrom": [[7.958, 3.794, 7.518], [6.15, 8.412, 9.878], [5.118, 6.359, 5.218], [9.864, 5.05, 5.967], [2.912, 9.707, 9.415], [0.939, 2.899, 9.754], [4.213, 4.517, 9.946], [7.191, 7.525, 12.286], [9.252, 0.925, 7.669], [0.346, 1.408, 5.536], [6.241, 9.937, 11.918], [6.62, 9.999, 7.532], [1.799, 3.466, 8.48], [5.679, 4.941, 7.307], [5.818, 0.955, 5.359], [2.337, 7.118, 10.552], [1.825, 1.175, 6.214], [6.036, 8.35, 11.507], [1.164, 7.209, 6.425], [4.845, 2.131, 5.91], [5.746, 4.946, 5.674], [5.786, 4.057, 9.533], [7.99, 1.437, 12.384], [1.703, 10.051, 6.22], [1.005, 1.39, 10.392], [4.783, 7.481, 11.994], [8.742, 7.811, 11.954], [8.829, 3.843, 13.289], [5.318, 7.782, 7.548], [0.31, 5.913, 6.999], [3.46, 8.271, 5.873], [2.357, 0.624, 9.918], [8.858, 8.914, 8.698], [5.643, 9.071, 8.481], [3.43, 6.032, 9.915], [2.117, 8.838, 8.298], [7.311, 4.863, 5.209], [4.976, 3.59, 5.158], [1.847, 2.175, 7.502], [2.095, 8.552, 6.7], [9.788, 7.563, 9.276], [2.768, 1.985, 13.898], [7.767, 0.493, 9.936], [9.296, 1.217, 6.04], [8.823, 9.46, 11.795], [3.321, 3.7, 8.891], [4.357, 10.012, 8.799], [9.771, 6.56, 8.024], [8.909, 7.083, 10.514], [6.4, 3.652, 7.991], [5.002, 7.804, 5.948], [8.697, 2.614, 5.464], [0.841, 7.303, 9.897], [8.28, 0.032, 5.49], [9.812, 3.69, 16.497], [10.34, 0.391, 9.892], [3.881, 3.972, 11.446], [9.028, 0.032, 8.999], [7.691, 0.111, 11.529], [2.254, 6.807, 12.168], [6.719, 10.214, 5.895], [3.318, 1.574, 5.636], [5.481, 2.404, 7.42], [7.65, 2.144, 14.896], [1.346, 1.146, 13.532], [8.514, 4.124, 6.022], [2.96, 8.633, 10.6], [6.064, 8.851, 5.27], [7.66, 2.698, 13.36], [2.081, 8.927, 17.77], [1.253, 4.799, 7.731], [3.625, 7.118, 13.043], [6.034, 1.954, 21.734], [8.729, 9.065, 19.484], [7.499, 1.952, 23.126], [7.525, 8.063, 18.244], [9.865, 3.588, 19.699], [0.781, 5.455, 21.737], [0.781, 8.959, 21.733], [0.784, 1.958, 21.743], [8.757, 8.968, 21.536], [3.545, 7.208, 23.492], [7.367, 0.127, 19.355], [1.419, -0.412, 13.838], [1.348, 2.024, 18.498], [6.351, 3.7, 23.556], [3.508, 8.969, 21.537], [0.858, 0.13, 18.119], [4.677, 3.77, 19.907], [3.543, 3.706, 23.503], [4.921, 7.203, 22.027], [7.503, 5.451, 23.125], [3.4, 8.296, 14.068], [1.106, 7.207, 23.545], [8.759, 1.955, 21.544], [4.915, 0.205, 22.026], [5.92, 3.756, 18.366], [4.798, 7.171, 19.77], [6.514, 7.316, 15.907], [10.165, 0.208, 22.028], [4.696, 0.232, 19.684], [3.246, 5.57, 19.394], [3.371, 8.918, 19.4], [6.356, 7.202, 23.552], [2.788, 5.239, 15.73], [5.799, 0.388, 17.828], [7.504, 8.956, 23.122], [3.078, 2.03, 19.522], [9.93, 0.274, 19.9], [2.171, 3.922, 19.648], [2.253, 5.455, 23.122], [6.03, 8.954, 21.737], [2.252, 1.956, 23.131], [8.791, 3.706, 23.499], [3.938, 5.714, 13.879], [1.099, 0.204, 23.555], [9.362, 9.58, 15.029], [6.228, 3.308, 12.979], [2.202, 0.089, 19.678], [7.386, 3.564, 19.738], [8.79, 0.204, 23.501], [10.11, 5.659, 18.191], [4.312, 3.652, 15.265], [8.672, 5.333, 19.467], [6.348, 0.205, 23.551], [1.295, 4.988, 14.419], [3.541, 0.208, 23.499], [1.103, 3.708, 23.557], [10.168, 7.207, 22.024], [8.477, 1.839, 19.305], [0.769, 7.257, 17.571], [10.167, 3.704, 22.031], [2.145, 7.231, 19.573], [8.758, 5.457, 21.54], [8.795, 7.208, 23.493], [3.511, 5.452, 21.54], [2.252, 8.959, 23.121], [3.508, 1.96, 21.545], [4.915, 3.701, 22.031], [1.981, 5.53, 17.65], [6.032, 5.45, 21.74], [0.703, 3.877, 17.985], [10.044, 8.984, 17.955], [1.99, 7.236, 15.878], [2.08, 3.452, 16.438], [9.778, 7.295, 13.018], [3.302, 9.255, 15.925], [8.839, 0.862, 15.729], [10.253, 3.822, 14.626], [6.924, 2.098, 17.784], [0.109, 1.805, 14.477], [7.03, 5.487, 18.256], [9.556, 1.211, 17.543], [4.303, 2.206, 17.865], [0.99, 1.552, 11.996], [8.194, 8.323, 16.21], [4.714, 8.841, 17.699], [7.34, -0.32, 16.563], [9.491, 7.213, 20.013], [1.997, 0.505, 16.414], [0.6, 8.165, 14.284], [5.822, 7.072, 17.791], [3.329, 1.958, 15.949], [4.372, 3.747, 13.288], [4.516, 5.449, 17.614], [9.892, 7.257, 16.012], [4.682, 0.454, 16.025]]}, "run_times": ["melt and quench of 2 cells with the learned potential PET-MAD, 64 runs (167 atoms): 2,305 to 6,877 s each on 4 vCPUs (AMD EPYC, Intel Xeon).", "r²SCAN relaxation, 128 runs (167 atoms): 154 to 1,148 s each on 16 vCPUs (AMD EPYC, Intel Xeon).", "HSE06 single point, 4 runs (167 atoms): 559 to 958 s each on 16 vCPUs (AMD EPYC, Intel Xeon)."]}